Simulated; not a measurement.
{"material": "amorphous Sn₇₃Ga₂₁Zr₆ oxide", "nominal_atomic_percent": {"Ga": 7.25, "O": 65.46, "Sn": 25.22, "Zr": 2.07}, "how_its_cells_were_made": "The learned potential PET-MAD-S 1.6 cooled 6 melts of about 100 atoms (starting temperature 2900 to 3800 K) at 64 to 84 K/ps, with its pressure corrected to DFT's, to 45% of their starting temperature, and then to 300 K in a few ps. VASP, in r²SCAN+rVV10 without spin, then relaxed each glass's atoms and volume at 0 K. Springs kept the hot anions from pairing. So fast a quench leaves more disorder than a real glass has, and the composition may really crystallise or unmix.", "cell": "Number 1 of 6. One cell's values scatter about the glass's.", "atoms_in_the_cell": {"Ga": 8, "O": 66, "Sn": 25, "Zr": 2}, "structure": {"method": "A learned potential's quench, last relaxed in r²SCAN+rVV10 by our DFT code.", "cubic_cell_side_angstrom": 10.744, "positions_angstrom": {"Ga": [[8.73, 1.27, 0.82], [9.27, 2.87, 9.11], [5.01, 10.46, 0.13], [7.08, 0.34, 8.93], [8.81, 1.62, 5.91], [9.96, 7.96, 5.67], [4.24, 1.32, 7.96], [5.53, 6.94, 5.71]], "O": [[4.84, 6.84, 8.9], [9.39, 6.29, 4.9], [8.82, 10.27, 1.67], [4.42, 5.37, 6.3], [9.31, 1.97, 2.6], [1.02, 5.64, 7.96], [3.19, 0.58, 0.58], [3.9, 5.7, 2.25], [3.51, 3.64, 4.27], [1.21, 9.66, 0.67], [3.07, 8.14, 1.68], [6.71, 6.33, 7.24], [9.3, 6.75, 7.2], [7.29, 0.9, 7.08], [8.49, 1.19, 9.7], [0.08, 5.37, 10.65], [4.5, 10.44, 7.01], [6.44, 9.38, 8.19], [6.26, 2.63, 4.02], [2.47, 9.3, 8.07], [4.2, 8.95, 10.2], [4.77, 4.97, 10.56], [2.01, 3.74, 0.61], [6.9, 9.95, 10.65], [1.43, 3.27, 6.1], [6.49, 3.5, 9.33], [4.27, 2.48, 6.63], [8.22, 7.37, 9.66], [2.59, 1.53, 8.77], [4.09, 7.99, 6.41], [0.99, 0.24, 3.08], [4.89, 7.34, 3.98], [9.74, 2.09, 7.4], [0.33, 0.23, 8.77], [9.96, 8.7, 3.96], [0.16, 7.84, 9.45], [1.96, 6.16, 4.96], [6.58, 3.88, 6.85], [6.96, 1.93, 1.54], [4.58, 2.75, 1.63], [8.97, 3.3, 0.23], [9.31, 9.24, 7.13], [6.59, 5.41, 4.62], [6.02, 7.37, 1.04], [5.35, 0.91, 9.43], [9.77, 7.65, 1.12], [0.93, 8.52, 6.2], [8.62, 3.42, 5.14], [8.89, 4.53, 8.26], [1.02, 6.76, 2.48], [9.54, 4.78, 2.54], [0.1, 1.59, 0.66], [2.4, 6.54, 10.4], [6.81, 4.65, 1.97], [0.53, 3.11, 9.14], [5.17, 0.02, 4.52], [4.97, 10.27, 1.96], [7.82, 7.48, 2.7], [3.31, 4.37, 8.31], [8.09, 0.32, 4.66], [1.95, 0.64, 6.1], [1.19, 3.36, 2.95], [3.23, 1.17, 3.3], [10.43, 1.25, 4.95], [6.95, 8.37, 5.8], [2.68, 9.07, 4.05]], "Sn": [[7.76, 8.0, 7.77], [7.91, 8.5, 0.83], [1.01, 7.68, 0.61], [9.75, 6.78, 2.97], [4.43, 8.72, 8.26], [5.22, 3.66, 5.38], [0.99, 1.88, 7.53], [6.05, 3.51, 0.48], [9.85, 6.11, 9.06], [9.76, 10.7, 3.45], [0.45, 9.15, 8.03], [6.16, 6.36, 2.8], [1.5, 0.69, 10.36], [2.36, 5.02, 6.49], [1.83, 4.7, 9.61], [5.28, 1.23, 2.94], [3.09, 3.86, 2.32], [5.36, 4.9, 8.37], [6.51, 10.33, 5.8], [2.87, 7.1, 3.47], [4.28, 6.96, 0.18], [10.71, 3.57, 1.26], [2.71, 10.17, 2.24], [2.8, 9.57, 5.97], [8.19, 5.06, 6.29]], "Zr": [[8.06, 3.39, 3.15], [1.61, 1.87, 4.37]]}}, "density": {"method": "The volume that VASP's r²SCAN+rVV10 gave after the learned potential's quench.", "known_error": "It was 4% from the measured density (root mean square) in 45 oxide glasses and dense films.", "g_per_cm3": 6.38}, "thermal_conductivity": {"method": "Calculated by the harmonic theory of Allen and Feldman, in r²SCAN+rVV10 without spin, by our plane-wave PAW DFT code. That relaxed the cell's atoms again at its volume, to 0.003 eV/Å, and found its force constants by perturbation theory, at 500 eV and Γ. They were interpolated to 4×4×4 wavevectors, with the long-ranged forces of the Born charges. A mode's diffusivity sums its couplings to the others by the heat flux, and we gave that sum's delta function a Gaussian's standard deviation of 1.1 meV, which is four spacings of the lower half of the modes. The modes have Bose–Einstein statistics, and the structure is frozen at every temperature. Anharmonicity, the long free paths of sound waves, any electrons' heat and a film's interfaces are left out.", "known_error": "It usually reads low, and it failed its check on films. For about 55 bulk oxide glasses at room temperature, it gave a median 0.8 of the measured value, and 0.65 to 1.1 for eight in ten. About a quarter of those were measured as diffusivities, which we multiplied by our own heat capacities. For 19 oxide and nitride films the median was 0.8 too, but that range was 0.5 to 1.6, and it predicted the changes between one laboratory's films no better than assuming none. In–Zn and In–Ga–Zn oxides read 0.45 to 0.75, and no oxide of Hf or Zr could be checked. Other temperatures are nearly unchecked, and the cold values can be much lower still, as Si₃N₄'s was at 100 K.", "at_300_k_w_per_m_k": 0.906, "along_x_y_and_z_at_300_k_w_per_m_k": [0.872, 0.828, 1.02], "by_temperature_w_per_m_k": {"100 K": 0.473, "150 K": 0.644, "200 K": 0.763, "250 K": 0.847, "300 K": 0.906, "400 K": 0.979, "500 K": 1.02, "600 K": 1.04}}, "dielectric_response": {"method": "Perturbation theory in r²SCAN+rVV10 by our DFT code, on a shifted 2×2×2 mesh, with the ions' part from the harmonic modes at Γ. One soft mode can dominate that part in a cell.", "known_error": "These weren't themselves checked against measurements. In 356 oxide cells both constants were a median 2% above those of a method in VASP, whose static constant erred by about 25% against measured oxides. That one was 1.6 to 1.8 times too high for five of nine films with much La or Zr, and only 0.4 to 0.6 of the four highest measured constants, those of Nb₂O₅, SrTa₂O₆, LaLuO₃ and a bismuth borate.", "electronic_dielectric_constant": 4.27, "static_dielectric_constant": 14.8, "mean_born_charges_e": {"Ga": 3.2, "O": -2.12, "Sn": 4.16, "Zr": 5.07}}, "run_times": ["r²SCAN+rVV10 relaxation, perturbation theory with a field and Allen–Feldman sums in our DFT code (101 atoms): 773 s on 16 vCPUs (AMD EPYC)."]}